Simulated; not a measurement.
{"formula": "FrAmSe4", "space_group": "P4/nbm", "property": "orbital make-up of the electronic states", "method": {"name": "r²SCAN+rVV10, with Löwdin's projections of the states", "program": "our DFT code", "known_error": "In our tests on 61 crystals, our DFT code and VASP agreed within 0.05 eV on a centre and 1 point on a share nine times in ten, but another choice of orbitals often changes a share by 10 to 60% of itself, and typically moves a centre by 0.1 eV, or by 0.3 for an early metal's d and 0.7 for a metal's p."}, "notes": ["Our DFT code projects the states on free atoms' orbitals, made orthogonal by Löwdin's method, and our own script averages over energy, so counts and shares are approximate.", "A shell's centre is the mean energy of the middle 80% of its filled states, over all its element's atoms, and its marks are the means around their 10% and 90% points. Its count includes its share of the bonds, so a formally empty shell has one too.", "Energies are from the Fermi level, and states are counted down to −12 eV, or −17 for Am 6d and Se 4p. A shell may have gaps between its marks, so its centre is a mean and needn't be a level. Weight in a distant band can pull a mark far out, and the centre too.", "In reality the 5f states of Am are much changed by spin–orbit coupling and by correlation, which are left out, so their figures are only a rough guide.", "Densities of states are of both spins, and are converged to about 5%, except beside narrow peaks and in dips. Those at the Fermi level are averaged over about 0.1 eV, so beside a steep edge they take in its tail.", "The empty d shell of Fr isn't projected on, though those of Ca, Sr and Ba are. So the other atoms' figures take in part of that weight, and can read up to about a fifth higher than they would beside one of those three.", "The rest of the states lies in shells that aren't named, such as most elements' outer s, or in no orbital, as between the atoms. Most metals' empty p shells aren't projected on, so their neighbours' counts and shares take in part of that weight.", "The d shell of Am is wide enough to take in part of the neighbours' states, so its weight in the filled states and at the Fermi level can be too high.", "These states are calculated without spin–orbit coupling, which would split Se 4p.", "The remaining notes are on the crystal's structure and ground state.", "Nearly all the compounds of Am and Fr from which the hull is built are copies of like elements' compounds, so a missing competing phase is likelier than usual.", "A partly filled 5f shell has several states in r²SCAN, and a calculation can end in one that is up to 0.1 eV per atom above the lowest, with another gap and another ranking of the magnetic orders. In our tests against measurement, r²SCAN bound trivalent americium too weakly, by about 0.8 eV for each Am atom, and tetravalent by 0.4. So it can make americium divalent where it really isn't.", "The ground state's moments on americium are the spins alone, without the orbital moments that spin–orbit coupling brings. In trivalent americium, the usual kind, the orbital moment cancels the spin, so americium may really have no moment.", "r²SCAN puts the filled 5f levels of americium too high and the empty ones too low, which can close a gap, and then makes its magnetic order unreliable.", "r²SCAN+rVV10 can give a metal moments that are too large, or that the real one lacks, and can choose the wrong order."], "caution": "The crystal's structure or ground state is in some doubt; see the notes after the results.", "structure": {"origin_choice": 2, "cell": {"a": 6.299, "c": 9.239}, "sites": [["Fr", "2a", 0.25, 0.25, 0], ["Am", "2b", 0.25, 0.25, 0.5], ["Se", "8m", 0.1159, 0.8841, 0.3072]], "relaxed_in": "r²SCAN+rVV10", "starting_structure": "a guess, made by putting other elements into another crystal's structure, with its cell estimated from like compounds, by learned potentials and a fit to DFT's volumes"}, "values": {"filled_shells": {"Am 6d": {"electrons_per_atom": 2.0, "centre_eV": null, "lower_mark_eV": null, "upper_mark_eV": -0.9}, "Am 5f": {"electrons_per_atom": 6.5, "centre_eV": -0.61, "lower_mark_eV": -1.4, "upper_mark_eV": -0.2}, "Se 4p": {"electrons_per_atom": 4.4, "centre_eV": -2.7, "lower_mark_eV": -5.3, "upper_mark_eV": -0.8}}, "states_at_the_fermi_level_per_eV_per_atom": 0.39, "mean_states_per_eV_per_atom_in_ranges_from_the_fermi_level": {"−1.5 to 0 eV": 1.24, "−0.3 to 0 eV": 0.92, "0 to 0.3 eV": 0.38, "0 to 1.5 eV": 0.11}, "shares_at_the_fermi_level_percent": {"Am 5f": 67, "Se 4p": 27, "Am 6d": 4, "the rest": 2}, "states_at_the_fermi_level_per_eV_per_atom_of_its_element": {"Am 6d": 0.1, "Am 5f": 1.55, "Se 4p": 0.16}}, "ground_state": {"method": "r²SCAN+rVV10", "program": "our DFT code", "energy_above_hull_meV_per_atom": 2, "magnetic_order": "ferromagnetic", "kind_of_order_is_decided_in_this_method": false}, "notes_on_the_results": {"notes": ["Part of Am 6d lies far down, among the s bands, which pull its lower mark down to −13.6 eV, and can pull its centre too, which comes out at −4.62 eV, so neither is given as a value.", "Within 1.5 eV of the Fermi level the density of states, per eV and atom and averaged over about 0.1 eV, is highest (2.04) at −0.65 eV. It stays above half of that from −1.43 to −0.18 eV. Within 1.5 eV of the Fermi level it is lowest (0.009) at +1.30 eV.", "The remaining notes are on the crystal's structure and ground state.", "The magnetic order is undecided, since the lowest states are too close to rank with confidence.", "Spin–orbit coupling takes the ground state's density of states at the Fermi level from 0.39 to 0.56 per eV per atom. So large a change may come from a sharp peak, and is then unreliable."]}, "run_times": {"this_property": ["Our DFT code, r²SCAN+rVV10 single point with density of states (12 atoms, 144 k-points, 847-point k-mesh for the density of states, spin-polarised): 86 s on 16 vCPUs (Intel Xeon)."]}}